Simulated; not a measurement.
{"formula": "BeGeN2", "space_group": "Pna2_1", "property": "point defect", "of": {"defect": "Cr on Ge's site"}, "method": {"name": "HSE06 supercell at one k-point, with the atoms held where r²SCAN left them after a search in PBEsol, and corrected for its size", "program": "VASP 6.6.1, with our DFT code for the band gap and the permittivities, and pydefect 0.10.1 for the correction", "known_error": "Twelve levels of V to Ni in five semiconductors, none an oxide or halide, lay 0.2 eV too near the valence band on average and up to 0.75."}, "notes": ["Charges from +2 to −4 were calculated, in a supercell of 128 atoms whose images lie 11.3 Å apart. There, at one mean-value k-point, away from Γ, VASP relaxed 39 defect structures with PBEsol, and then, with r²SCAN, the best at each charge that the defect held. A relaxation stops, often at its first step in the second functional, once it is predicted to gain under 4 meV more in the first or 8 meV in the second, and that gain is counted. One that runs out of steps may have up to 50 meV left. The size correction (after Kumagai and Oba) uses a static permittivity of 8.6 to 9.8 by axis.", "VASP then ran HSE06 on six of the defect's structures and on the perfect cell, with the atoms held. Those are the states that were stable in r²SCAN or might become so, and the hybrid hasn't tested any other charge. The valence-band top is the perfect cell's highest level, moved by r²SCAN's step from its k-point to the true top, and the gap of 5.0 eV is HSE06's by our DFT code.", "Only the nearest neighbours are listed, so longer bonds may be left out.", "The remaining notes are on the crystal's structure and ground state.", "The gap in r²SCAN is typically 20 to 30% too narrow, by our tests."], "caution": "Some of these results are doubtful; see the notes after them.", "values": {"host_band_gap_eV": 5.03, "stable_charges": [2, 1, 0, -1, -2], "transition_levels": [{"charges": "+2/+1", "above_valence_band_eV": 0.03, "below_conduction_band_eV": 5.0}, {"charges": "+1/0", "above_valence_band_eV": 0.73, "below_conduction_band_eV": 4.3}, {"charges": "0/-1", "above_valence_band_eV": 3.06, "below_conduction_band_eV": 1.96}, {"charges": "-1/-2", "above_valence_band_eV": 4.21, "below_conduction_band_eV": 0.82}]}, "structure": {"cell": {"a": 5.144, "b": 5.906, "c": 4.838}, "sites": [["Be", "4a", 0.0803, 0.1251, 0], ["Ge", "4a", 0.09, 0.6246, -0.0002], ["N", "4a", 0.0739, 0.1171, 0.366], ["N", "4a", 0.0892, 0.6326, 0.3856]], "relaxed_in": "r²SCAN", "starting_structure": "a calculated one from the Materials Project"}, "ground_state": {"method": "r²SCAN", "program": "our DFT code", "energy_above_hull_meV_per_atom": 0, "magnetic_order": "none"}, "notes_on_the_results": {"notes": ["As the Fermi level rises through the gap, the defect's charge goes from +2 to +1, then 0, then −1, then −2. (+2/+1) lies 0.03 eV above the valence-band top and 5.00 eV below the conduction-band bottom. (+1/0) lies 0.73 eV above the valence-band top and 4.30 eV below the conduction-band bottom. (0/−1) lies 3.06 eV above the valence-band top and 1.96 eV below the conduction-band bottom. (−1/−2) lies 4.21 eV above the valence-band top and 0.82 eV below the conduction-band bottom.", "Counting from the valence-band top, the study from r²SCAN's energies, in the same gap, has (+2/+1) at 0.56 eV; (+1/0) at 1.22 eV; (0/−1) at 3.43 eV; (−1/−2) at 4.44 eV.", "At a charge of +2, it has 4 N at 1.75 Å, where Ge had 4 N at 1.86 Å. At a charge of +1, with one unpaired electron and 82% of the atoms' spin on one Cr, it has 4 N at 1.80 Å, where Ge had 4 N at 1.86 Å. At a charge of 0, with two unpaired electrons and 89% of the atoms' spin on one Cr, it has 4 N at 1.85 to 1.88 Å, where Ge had 4 N at 1.86 Å. At a charge of −1, with three unpaired electrons and 93% of the atoms' spin on one Cr, it has 4 N at 1.92 to 1.97 Å, where Ge had 4 N at 1.86 Å. At a charge of −2, with four unpaired electrons and 93% of the atoms' spin on one Cr, it has 4 N at 1.99 to 2.10 Å, where Ge had 4 N at 1.86 Å.", "At a charge of 0 at least one starting structure didn't settle, or rearranged the whole cell, and is left out. Where Cr has a partly filled d or f shell, its levels are less sure, since its structures and spins are r²SCAN's, and a hybrid too can misplace such a shell. That near the valence-band top, and at so high a charge, (+2/+1) may not lie in the gap at all, given the error of the correction for the cell's size.", "HSE06 often makes so wide a gap too narrow, by a few tenths of an eV or, in the widest, by over 2 eV, so levels may lie further from one edge or both than is given, and one just inside the true gap may be missed."]}, "run_times": {"this_property": ["Our DFT code, r²SCAN single point (16 atoms, 72 k-points): 6 s on 4 vCPUs (AMD EPYC).", "Our DFT code, HSE06 single point (16 atoms, 36 k-points): 20 s on 16 vCPUs (AMD EPYC).", "Our DFT code, r²SCAN single point with band energies (16 atoms, 128 k-points, bands at 4 k-points): 9 s on 4 vCPUs (AMD EPYC).", "Our DFT code, r²SCAN DFPT Γ-point phonons, permittivity and Born charges with their ground state (16 atoms, 72 k-points, further k-points of its own for the field's response): 29 s on 16 vCPUs (AMD EPYC).", "pydefect, finite-size charge corrections, 39 runs: 2 to 4 s each on 4 vCPUs, summing to 1.7 min.", "Its runs, timed or not, include those on the perfect crystal, and the semilocal search for the defect's structures."]}}